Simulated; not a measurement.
{"formula": "GaAlAs2", "space_group": "P-4m2", "property": "a dopant's or impurity's charge states, levels and formation energy", "of": {"defect": "Sr on Ga's site"}, "series": ["Guests on Ga's site in GaAlAs2 (P-4m2)", "Sr on Ga's site in different crystals"], "results": {"r²SCAN": {"method": {"name": "r²SCAN supercell at one k-point, searched from several starting structures in PBEsol, corrected for its size, and set against HSE06's band edges, with the energies of the states that are stable or nearly so from a larger supercell of 96 atoms at four k-points", "program": "VASP 6.6.1 for the supercells and the alignment of the band edges, and our DFT code for the host's permittivities, gap in HSE06 and competing phases, with our own scripts for the search, the relaxations and the size correction", "known_error": "As it's run here, 23 levels of single acceptors were 0.20 eV from measured ones on average, or 48% of their mean depth, and mostly too deep. It gave no value for 1 more, which may be the harder ones. The tests of the method as it's run here weren't blind: the calculation, and our rules for which values count, were refined after results on those cases had been seen, though nothing was fitted to them. With earlier builds and no larger supercell, a blind test missed our pass mark on 15 acceptors, whose depths were 0.20 eV from measured ones on average (75% of the mean depth), and mostly too large. Localised holes have come out as much as 0.8 eV too deep, which for Zn in Ga₂O₃ was 108% of the measured depth. Formation energies were checked only for 8 interstitial 3d metals in Si, and were 0.43 eV (16%) from measured ones on average, and mostly too low.", "formation_energies": "They are VASP's, all shifted by under 0.01 eV, which is our DFT code's difference from it on single points at a charge of −1, each with its own elements. That is because VASP's PAW files here are lighter."}, "values": {"host_band_gap_in_HSE06_eV": 1.85, "stable_charges": [0, -1], "further_charges_may_be_stable": true, "transition_levels": [{"charges": "0/-1", "rests_on": "the carrier's orbital in the distorted cell without it, which avoids self-interaction", "above_valence_band_eV": 0.53, "below_conduction_band_eV": 1.32}], "formation_energy_with_fermi_level_at_valence_band_top_eV": {"0": 2.9, "-1": 3.43}, "formation_energy_with_fermi_level_in_mid_gap_eV": 2.5, "growth_for_these_energies": {"favours_the_defect": "most", "chemical_potentials_from_elements_at_0_K_eV": {"Sr": -2.57, "Ga": -0.8}, "in_equilibrium_with": ["solid GaAs from the Materials Project", "solid AlAs from the Materials Project", "solid SrAs₃ from the Materials Project", "solid Sr₃Al₂As₄ from the Materials Project"]}, "unpaired_electrons": {"0": 1, "-1": 0}}, "bader_charges": {"method": "Bader's partition of r²SCAN's density in our DFT code, on VASP's structures and spins, in units of e. They are usually much smaller than formal charges.", "by_the_cell's_charge": {"−1": {"guest": 1.4, "atom_that_it_replaces": 0.79, "nearest_neighbours": [{"element": "As", "count": 4, "mean_charge": -1.73, "in_the_perfect_crystal": -1.45}]}}}, "second_code": {"method": "Our DFT code repeated the stable states in r²SCAN as single points on VASP's structures and spins, with its own PAW files and its own energies of the elements. It then searched each for a lower electronic state, with the spin free and the atoms held. The structures, the band edges, any change in a larger supercell and any hydrogen-like estimate are taken from the first calculation, so those aren't checked. For a localised carrier only the closed shell at its structure was repeated, since its energy is taken from that.", "levels_above_valence_band": {"(0/−1)": {"VASP_eV": 0.53, "dft_eV": 0.52, "difference_as_percent_of_the_gap": -0.3}}, "formation_energy_from_the_elements_in_mid_gap": {"VASP_eV": 0.73, "dft_eV": 0.73, "difference_as_percent": 0.3}, "search_by_charge": {"−1": "It found no state more than 0.05 eV lower."}}}, "HSE06": {"method": {"name": "HSE06 supercell at one k-point, with the atoms relaxed from where r²SCAN left them after a search in PBEsol, and corrected for its size, with r²SCAN's changes of energy in a larger supercell of 96 atoms at four k-points", "program": "Our DFT code, after the semilocal runs in VASP 6.6.1, with our own scripts for the search, the relaxations and the size correction", "known_error": "As it's run here, 22 levels of single acceptors were 0.12 eV from measured ones on average, or 29% of their mean depth. It gave no value for 2 more, which may be the harder ones. The tests of the method as it's run here weren't blind: the calculation, and our rules for which values count, were refined after results on those cases had been seen, though nothing was fitted to them. It usually binds a localised hole less deeply than the study in r²SCAN does."}, "values": {"host_band_gap_eV": 1.85, "stable_charges": [1, 0, -1], "further_charges_may_be_stable": true, "transition_levels": [{"charges": "+1/0", "above_valence_band_eV": 0.14, "below_conduction_band_eV": 1.71, "doubt": "One of its states may have a widely spread carrier, so it is less sure"}, {"charges": "0/-1", "above_valence_band_eV": 0.5, "below_conduction_band_eV": 1.34, "doubt": "One of its states may have a widely spread carrier, so it is less sure"}]}}, "DD-RSH-CAM": {"method": {"name": "DD-RSH-CAM supercell at one k-point, with the atoms relaxed from where r²SCAN left them after a search in PBEsol, and corrected for its size, with r²SCAN's changes of energy in a larger supercell of 96 atoms at four k-points", "program": "Our DFT code, after the semilocal runs in VASP 6.6.1, with our own scripts for the search, the relaxations and the size correction", "known_error": "As it's run here, 20 levels of single acceptors were 0.53 eV from measured ones on average, or 122% of their mean depth, and mostly too deep. We count that as a miss. It gave no value for 4 more, which may be the harder ones. The tests of the method as it's run here weren't blind: the calculation, and our rules for which values count, were refined after results on those cases had been seen, though nothing was fitted to them. Localised holes have come out over 1 eV too deep, which for Li in MgO is over 150% of the measured depth."}, "values": {"host_band_gap_eV": 2.01, "stable_charges": [1, 0, -1], "further_charges_may_be_stable": true, "transition_levels": [{"charges": "+1/0", "above_valence_band_eV": 0.18, "below_conduction_band_eV": 1.84, "doubt": "One of its states may have a widely spread carrier, so it is less sure"}, {"charges": "0/-1", "above_valence_band_eV": 0.6, "below_conduction_band_eV": 1.41, "doubt": "One of its states may have a widely spread carrier, so it is less sure"}]}}}, "formation_energy_from_the_elements_in_mid_gap": {"about": "The guest comes from its element at 0 K, and any atom that it replaces returns to its own, so no compound limits their chemical potentials. The Fermi level is in the middle of HSE06's gap, and each method has its own lowest charge there. The elements have r²SCAN's structures and magnetic orders in each method, but for weak moments and moves worth under 0.05 eV, and any change that r²SCAN found in a larger supercell is added in each. Unless it's noted otherwise, the r²SCAN and rev-vdW-DF2 values are VASP's, shifted by our DFT code's difference from it on single points in r²SCAN. The HSE06 value comes from the same code and supercells as its levels, with no dispersion forces. The rev-vdW-DF2 value comes from single points in VASP on r²SCAN's structures and spins, at each charge within 0.5 eV of the lowest in r²SCAN. HSE06's and rev-vdW-DF2's formation energies haven't been checked against measurements.", "r²SCAN": {"program": "VASP, shifted towards our DFT code", "charge": -1, "energy_eV": 0.74}, "HSE06": {"program": "our DFT code", "charge": -1, "energy_eV": 0.96, "by_charge_with_fermi_level_at_valence_band_top_eV": {"+1": 1.25, "0": 1.39, "−1": 1.89}}, "rev-vdW-DF2": {"program": "VASP, shifted towards our DFT code", "charge": -1, "energy_eV": 0.81}, "agreement": {"on_the_sign": "they agree", "spread_as_percent_of_the_mean_size": 26}}, "explaining_quantities": {"about": "These are for the first supercell, and the charges that came out stable, except those whose energy is only an estimate. Each functional relaxes from the last one's structure, and stops once it's predicted to gain under 8 meV more (16 in r²SCAN, after its first step), so distances may be a few hundredths of an Å off its own minimum, or still the last one's. One k-point can split bonds that should be equal, by as much as 6% for a soft centre in a narrow gap, and so a splitting of that size doesn't show a real distortion. A guest's move off its site may be false too. Orbitals are Kohn–Sham ones at the supercell's one k-point, which misses the band edges, and count from that functional's own valence-band top with no correction for the cell's charge, so they aren't transition levels. The nearest atoms needn't all be bonded.", "host_band_edges_on_r²SCAN's_structure_with_the_mean_potentials_aligned": {"r²SCAN": {"valence_band_top_eV": 0.0, "conduction_band_bottom_eV": 1.45}, "HSE06": {"valence_band_top_eV": -0.2, "conduction_band_bottom_eV": 1.65}}, "host_static_permittivity_in_r²SCAN_principal_values": [11.8, 11.8, 11.8], "r²SCAN": {"moments_and_shares": "within VASP's atomic spheres", "nearest_atoms_of_the_replaced_atom_Å": {"As": [2.46, 2.46, 2.46, 2.46]}, "by_charge": {"0": {"nearest_atoms_Å": {"As": [2.86, 2.87, 2.9, 2.91]}, "guest_off_its_site_Å": 0.43, "largest_move_of_a_host_atom_Å": 0.72, "percent_of_the_trapped_carrier_on_the_guest": 10}, "-1": {"nearest_atoms_Å": {"As": [2.88, 2.88, 2.89, 2.89]}, "guest_off_its_site_Å": 0.48, "largest_move_of_a_host_atom_Å": 0.9, "the_cell's_moment_μB": 0, "highest_filled_orbital": {"eV": 0.23, "percent_on_the_guest": 8}, "lowest_empty_orbital": {"eV": 2.14, "percent_on_the_guest": 3}}}}, "HSE06": {"moments_and_shares": "Hirshfeld's and Voronoi's, in our DFT code", "nearest_atoms_of_the_replaced_atom_Å": {"As": [2.46, 2.46, 2.46, 2.46]}, "by_charge": {"+1": {"nearest_atoms_Å": {"As": [2.9, 2.93, 2.96, 2.98], "Ga": [3.57]}, "guest_off_its_site_Å": 0.76, "largest_move_of_a_host_atom_Å": 1.11, "the_cell's_moment_μB": 0, "highest_filled_orbital": {"eV": -0.19, "percent_on_the_guest": 3}, "lowest_empty_orbital": {"eV": 1.55, "percent_on_the_guest": 5}}, "0": {"nearest_atoms_Å": {"As": [2.86, 2.87, 2.9, 2.9]}, "guest_off_its_site_Å": 0.47, "largest_move_of_a_host_atom_Å": 0.76, "the_cell's_moment_μB": 1, "moment_on_the_guest_μB": 0.08, "highest_filled_orbital": {"eV": -0.04, "percent_on_the_guest": 4}, "lowest_empty_orbital": {"eV": 0.6, "percent_on_the_guest": 7}}, "-1": {"nearest_atoms_Å": {"As": [2.87, 2.88, 2.88, 2.88]}, "guest_off_its_site_Å": 0.45, "largest_move_of_a_host_atom_Å": 0.87, "the_cell's_moment_μB": 0, "highest_filled_orbital": {"eV": 0.18, "percent_on_the_guest": 6}, "lowest_empty_orbital": {"eV": 2.5, "percent_on_the_guest": 3}}}}, "DD-RSH-CAM": {"moments_and_shares": "Hirshfeld's and Voronoi's, in our DFT code", "nearest_atoms_of_the_replaced_atom_Å": {"As": [2.46, 2.46, 2.47, 2.47]}, "by_charge": {"+1": {"nearest_atoms_Å": {"As": [2.91, 2.92, 2.95, 2.98], "Ga": [3.54]}, "guest_off_its_site_Å": 0.8, "largest_move_of_a_host_atom_Å": 1.11, "the_cell's_moment_μB": 0, "highest_filled_orbital": {"eV": -0.18, "percent_on_the_guest": 3}, "lowest_empty_orbital": {"eV": 1.54, "percent_on_the_guest": 5}}, "0": {"nearest_atoms_Å": {"As": [2.85, 2.85, 2.93, 2.93]}, "guest_off_its_site_Å": 0.65, "largest_move_of_a_host_atom_Å": 0.76, "the_cell's_moment_μB": 1, "moment_on_the_guest_μB": 0.08, "highest_filled_orbital": {"eV": 0.04, "percent_on_the_guest": 4}, "lowest_empty_orbital": {"eV": 0.83, "percent_on_the_guest": 7}}, "-1": {"nearest_atoms_Å": {"As": [2.86, 2.87, 2.87, 2.88]}, "guest_off_its_site_Å": 0.46, "largest_move_of_a_host_atom_Å": 0.88, "the_cell's_moment_μB": 0, "highest_filled_orbital": {"percent_on_the_guest": 6}, "lowest_empty_orbital": {"eV": 2.56, "percent_on_the_guest": 3}}}}}, "structure": {"host": {"relaxed_in": "r²SCAN", "relaxed_by": "our DFT code", "cell": {"a": 4.014, "c": 5.669}, "sites": [["Ga", "1a", 0, 0, 0], ["Al", "1c", 0.5, 0.5, 0.5], ["As", "2g", 0, 0.5, 0.2507]], "starting_structure": "an ordered model of a disordered alloy, made by putting other elements into a structure from the Materials Project or the Crystallography Open Database and relaxing it with the learned potential PET-OMat"}, "defect_in_r²SCAN": {"supercell_vectors_Å": [[-4.014, -8.028, -5.669], [4.014, -8.028, 5.669], [-8.028, 4.014, 5.669]], "the_16_nearest_atoms_from_the_guest_by_charge_Å": {"0": [["As", -0.05, -2.54, 1.31], ["As", -0.03, 2.49, 1.42], ["As", 2.12, -0.11, -1.98], ["As", -2.16, -0.12, -1.95], ["Al", 2.06, 2.01, 2.53], ["Al", -2.13, 1.98, 2.52], ["Al", 2.01, -2.19, 2.48], ["Al", -2.1, -2.18, 2.5], ["Ga", 3.97, -0.09, -0.42], ["Ga", -0.04, 3.98, -0.47], ["Ga", -4.06, -0.13, -0.49], ["Ga", 0.0, -4.17, -0.42], ["As", 1.97, -0.1, 3.78], ["Al", 2.01, 1.89, -3.29], ["Al", -2.09, 1.87, -3.28], ["As", -2.04, -0.1, 3.82]], "-1": [["As", -0.02, -2.31, 1.72], ["As", 0.03, 2.55, 1.35], ["As", -2.19, 0.41, -1.83], ["As", 2.19, 0.44, -1.84], ["Ga", -0.01, -3.7, -0.25], ["Al", 2.07, -1.68, 2.7], ["Al", -2.1, -1.66, 2.7], ["Ga", 4.02, 0.44, -0.26], ["Al", 2.06, -1.58, -3.13], ["Al", -2.1, -1.6, -3.11], ["Ga", -4.06, 0.41, -0.33], ["Al", -2.01, 2.47, 2.62], ["Al", 2.02, 2.48, 2.65], ["Ga", 0.01, 4.34, -0.2], ["As", -2.0, -3.55, -1.63], ["As", 2.0, -3.58, -1.68]]}}}, "notes": {"on all the methods": ["Charges from +1 to −1 were calculated, in a supercell of 48 atoms whose images lie 10.6 Å apart. There, at one mean-value k-point, away from Γ, VASP relaxed 55 defect structures with PBEsol, and then, with r²SCAN, the best at each charge that the defect held. A relaxation stops, often at its first step in the second functional, once it is predicted to gain under 4 meV more in the first or 8 meV in the second (16 after its first step), and that gain is counted. One that runs out of steps may have up to 50 meV left. The size correction (after Kumagai and Oba) uses a static permittivity of 11.8. Of the structures in PBEsol, 36 began from random distortions, at charges of +1, 0 and −1. Where PBEsol left other forms near the best there, the lowest few were relaxed in r²SCAN too. Last, four in PBEsol began from the best structure of a nearby charge. That stage, with its finds carried to nearby charges, lowered the first supercell's own state by 0.27 eV at +1. Since the first supercell's size can decide between close structures, three more of them, at a charge of −1, were relaxed in r²SCAN in a larger one too. No clearly lower state came of that.", "Only the nearest neighbours are listed, so longer bonds may be left out.", "Every value leaves out spin–orbit coupling, which in r²SCAN narrows the host's gap by 0.10 eV (7%).", "The host was relaxed with its symmetry kept. On a coarser k-mesh that both codes took, VASP's gap with the supercell's PAW files differs from our DFT code's in HSE06 by −0.003 eV (−0.2%), and in DD-RSH-CAM by −0.003 eV (−0.2%).", "DD-RSH-CAM's share of exact exchange comes from the electronic permittivity in r²SCAN, and wasn't made self-consistent. Fitted to the screening in the random-phase approximation on r²SCAN's bands, its inverse range is 1.20 Å⁻¹.", "The search can still miss a lower structure. In 91 settled defects of a random sample, twelve further random starting structures at each charge that they held lowered the least energy at some Fermi level by over 0.1 eV in 11, in r²SCAN's first supercell. The median of those falls was 0.4 eV (17% of the gap), and the largest 1.9 eV. Counting unstable charges too, 27 of 424 states fell by over 0.1 eV. This record's values include no such further random structures.", "At a charge of +1, the stage with random starts replaced the search's earlier state, for a gain of under 0.5 eV. That earlier state didn't go on to any larger supercell or hybrid, where it could be the lower. ", "To scale any error here, 0.1 eV is 5.4% of this crystal's gap in HSE06. The tests and other runs of ours that the methods' notes cite mostly used earlier builds of the programs."], "on r²SCAN": ["Aligned by the mean electrostatic potential, HSE06's valence-band top lies 0.20 eV below r²SCAN's, and its conduction-band bottom 0.19 eV above r²SCAN's, whose gap is 1.45 eV with the supercell's settings. Unless it is said below, a deep level stays put while those edges move, so its depth changes by that edge's shift.", "With r²SCAN, VASP also relaxed the states that are stable or nearly so in a larger supercell, of 96 atoms whose images lie 13.9 Å apart, and corrected them likewise. That changed their energies by +0.16 eV at 0, +0.14 eV at 0 with the hole trapped and +0.05 eV at −1. In that cell they and the perfect crystal were last relaxed with four k-points in place of one, which by itself changed their energies by up to 0.02 eV, except that a state with a trapped or a widely spread carrier kept one, and takes that change from a state without it. The results include those changes, while the structures and the relaxation that follows a capture are the first cell's. Any other charge takes the change of the nearest one that was repeated without a trapped carrier. Counting from the valence-band top, the first cell alone gave (0/−1) at 0.62 eV.", "At the level (0/−1) the hole is localised on and around one As (one with 2 Al, 1 Ga and 1 Sr neighbours), though it is at the point of spreading. Its energy is taken from the orbital that it empties, in the distorted cell with that orbital filled, since r²SCAN would spread it out, and moves with the valence-band top from r²SCAN to HSE06. It isn't known whether the defect can turn positive, since no starting structure put a second hole into the first one's distortion.", "At a charge of −1, it has 4 As at 2.89 Å, where Ga had 4 As at 2.46 Å, and lies 0.5 Å off the site, and one As atom has moved 0.9 Å away from the defect's site. At a charge of 0 the defect has the localised hole. 31% of its orbital is on one As, with 20% in all on two more As and 10% on one Sr, up to 5.0 Å away. The first As's bond to Ga, of 2.37 Å, lengthens by 0.03 Å, its 2 bonds to Al, of 2.39 Å, lengthen by 0.03 Å, and its bond to Sr, of 2.88 Å, shortens by 0.02 Å. The As moves 0.34 Å relative to those neighbours.", "These energies put the crystal 4 meV per atom above its competing phases of other formulas, which is within the functional's error, so it is taken as level with them, which narrows the chemical potentials' range or fixes them.", "The following capture's numbers are only for information, and aren't settled, since the carrier is loosely trapped, and in an earlier test in GaN such a one's emission came out 0.8 eV too low, or 23% of its gap. At a charge of 0 the defect can capture an electron from the conduction-band bottom, which frees 1.32 eV. The atoms then move, by 4.3 amu^½ Å in mass-weighted distance, and give 0.13 eV to phonons, so the emission peaks at 1.18 eV. Of that relaxation, 0.04 eV is the correction for the cell's size, mostly for the ions' polarisation beyond it. The motion and its forces are only those within the cell. By the forces that set off that motion, the phonons' mean energy is 29 meV, and so the Huang–Rhys factor is 4.6. That makes the band 0.15 eV wide at half its height in the cold, and 0.21 eV at 300 K. The two states' parabolas cross 2.6 eV up, which is the classical barrier to capture without light. Any error in HSE06's gap passes into these energies.", "These further numbers aren't settled. A state at a charge of +1 isn't counted, since this method can't put a further, loosely held hole on the same footing as the trapped first one. If it is counted, then by r²SCAN's own states, at +1, 0 and −1, without the trapped one, (+1/−1) lies 0.28 eV above the valence-band top.", "The supercell's shape and volume were held, and the strain around this Sr reaches its images, so the formation energies may be too high or too low.", "In GaN, two holes that spread as far over their neighbours as this one still came out about 0.2 eV too deep, or 6% of its gap, in the larger supercell.", "The chemical potentials rest on energies at 0 K in r²SCAN, by our DFT code, of the elements, the host and any competing phases, each relaxed within its symmetry and searched for lower magnetic states in small cells. Those phases were picked from lists of known and predicted crystals by earlier calculations and learned potentials' estimates, so one may have been missed. Unmeasured cells that seem to be only the host with a little of the guest weren't counted."], "on HSE06": ["Our DFT code then relaxed the perfect cell and four of the defect's structures in HSE06, on the same lattice. The perfect cell's atoms hardly moved. The valence-band top and the gap of 1.85 eV are HSE06's by our DFT code for the crystal's own cell, whose atoms were relaxed likewise, but on a k-mesh and with its symmetry kept. That hardly changed the gap.", "At each structure's end our DFT code searched for a lower electronic state, with the net spin free. The atoms were held in that search, so it can miss a state that is lower only once they have moved. For the states that count it found none more than 0.03 eV lower.", "With r²SCAN, VASP also relaxed the states that are stable or nearly so in a larger supercell, of 96 atoms whose images lie 13.9 Å apart, and corrected them likewise. That changed their energies by +0.14 eV at 0 and +0.05 eV at −1. In that cell they and the perfect crystal were last relaxed with four k-points in place of one, which by itself changed their energies by up to 0.02 eV, except that a state with a trapped or a widely spread carrier kept one, and takes that change from a state without it. HSE06 wasn't run in that cell, and its energies at those charges are given the same changes. Any other charge takes the change of the nearest one that was repeated without a trapped carrier. Where its own hole is spread and not trapped, that state takes the change of the one without it.", "As the Fermi level rises through the gap, the defect's charge goes from +1 to 0, then −1. (+1/0) lies 0.14 eV above the valence-band top and 1.71 eV below the conduction-band bottom. (0/−1) lies 0.50 eV above the valence-band top and 1.34 eV below the conduction-band bottom.", "Counting from the valence-band top, the study from r²SCAN's energies, in the same gap, has (0/−1) at 0.53 eV. That study's energy at a charge of 0 isn't plain r²SCAN's, whose self-interaction tends to spread a carrier. The trapped hole's energy is taken from its orbital, as calculated in the same structure without that carrier.", "At a charge of −1, it has 4 As at 2.88 Å, where Ga had 4 As at 2.46 Å, and lies 0.5 Å off the site, and one As atom has moved 0.9 Å away from the defect's site. At a charge of 0, with one unpaired electron and 34% of the atoms' spin on one As, it has 4 As at 2.86 to 2.90 Å, where Ga had 4 As at 2.46 Å, and lies 0.5 Å off the site, and one As atom has moved 0.8 Å away from the defect's site. At a charge of +1, it has 4 As at 2.90 to 2.98 Å, where Ga had 4 As at 2.46 Å, and lies 0.8 Å off the site, and one As atom has moved 1.1 Å away from the defect's site, and two As have formed a bond of 2.49 Å.", "The defect's own relaxation in HSE06 gained 0.05 eV at +1, 0.02 eV at 0 and 0.01 eV at −1. At a charge of 0 a carrier has a wide orbital, which in so small a cell gains up to 0.12 eV too much by exchange with itself, so it may be bound that much less. With self-interaction taken out, the study in r²SCAN traps a hole 0.53 eV from the valence-band top, at a charge of 0. Methods can differ by half an eV or more on such a carrier, even on one structure.", "The following capture's numbers are only for information, and aren't settled, since a carrier has a wide orbital, which so small a cell confines. At a charge of 0 the defect can capture an electron from the conduction-band bottom, which frees 1.34 eV. The atoms then move, by 4.5 amu^½ Å in mass-weighted distance, and give 0.15 eV to phonons, so the emission peaks at 1.19 eV. Of that relaxation, 0.04 eV is the correction for the cell's size, mostly for the ions' polarisation beyond it. The motion and its forces are only those within the cell. By the forces that set off that motion, the phonons' mean energy is 28 meV, and so the Huang–Rhys factor is 5.5. That makes the band 0.15 eV wide at half its height in the cold, and 0.22 eV at 300 K. The two states' parabolas cross 2.3 eV up, which is the classical barrier to capture without light. Any error in HSE06's gap passes into these energies.", "No starting structure put a second hole into the first one's distortion, so a state with two may lie lower than any here, which would deepen its level or add one.", "The search can miss holes that are trapped on separate anions, and the hybrid was given a further start for them only where its notes say so, on one choice of atoms. So a state with several holes may lie lower than any here, by some tenths of an eV or more, which would move or add levels on the valence band's side.", "This Sr has no valence electron left to give once the defect's charge is −1, so at +1 the further holes are on the host's atoms."], "on DD-RSH-CAM": ["Our DFT code then relaxed the perfect cell and four of the defect's structures in DD-RSH-CAM, on the same lattice. The perfect cell's atoms moved by up to 0.01 Å, which gained 0.01 eV, and the defect's structures were given the same moves beforehand. The valence-band top and the gap of 2.01 eV are DD-RSH-CAM's by our DFT code for the crystal's own cell, whose atoms were relaxed likewise, but on a k-mesh and with its symmetry kept. That narrowed the gap by 0.01 eV. DD-RSH-CAM's share of exact exchange falls from 100% at short range to 10% at long range, which is the inverse of the crystal's electronic permittivity, and is half way between at 0.4 Å.", "At each structure's end our DFT code searched for a lower electronic state, with the net spin free. The atoms were held in that search, so it can miss a state that is lower only once they have moved. For the states that count it found none more than 0.03 eV lower.", "With r²SCAN, VASP also relaxed the states that are stable or nearly so in a larger supercell, of 96 atoms whose images lie 13.9 Å apart, and corrected them likewise. That changed their energies by +0.14 eV at 0 and +0.05 eV at −1. In that cell they and the perfect crystal were last relaxed with four k-points in place of one, which by itself changed their energies by up to 0.02 eV, except that a state with a trapped or a widely spread carrier kept one, and takes that change from a state without it. DD-RSH-CAM wasn't run in that cell, and its energies at those charges are given the same changes. Any other charge takes the change of the nearest one that was repeated without a trapped carrier. Where its own hole is spread and not trapped, that state takes the change of the one without it.", "As the Fermi level rises through the gap, the defect's charge goes from +1 to 0, then −1. (+1/0) lies 0.18 eV above the valence-band top and 1.84 eV below the conduction-band bottom. (0/−1) lies 0.60 eV above the valence-band top and 1.41 eV below the conduction-band bottom.", "Counting from the valence-band top, the study from r²SCAN's energies, in HSE06's gap of 1.8 eV, has (0/−1) at 0.53 eV. That puts (0/−1) 1.32 eV below HSE06's conduction-band bottom. That study's energy at a charge of 0 isn't plain r²SCAN's, whose self-interaction tends to spread a carrier. The trapped hole's energy is taken from its orbital, as calculated in the same structure without that carrier.", "At a charge of −1, it has 4 As at 2.87 Å, where Ga had 4 As at 2.46 Å, and lies 0.5 Å off the site, and one As atom has moved 0.9 Å away from the defect's site. At a charge of 0, with one unpaired electron and 48% of the atoms' spin on two As, it has 4 As at 2.85 to 2.93 Å, where Ga had 4 As at 2.46 Å, and lies 0.7 Å off the site, and 2 As atoms have moved 0.7 to 0.8 Å away from the defect's site. At a charge of +1, it has 4 As at 2.91 to 2.98 Å and 1 Ga at 3.54 Å, where Ga had 4 As at 2.46 Å, and lies 0.8 Å off the site, and one As atom has moved 1.1 Å away from the defect's site, and two As have formed a bond of 2.52 Å.", "The defect's own relaxation in DD-RSH-CAM gained 0.03 eV at +1, 0.01 eV at 0 and 0.01 eV at −1. At a charge of 0 a carrier has a wide orbital, which in so small a cell gains up to 0.19 eV too much by exchange with itself, so it may be bound that much less. With self-interaction taken out, the study in r²SCAN traps a hole 0.53 eV from the valence-band top, at a charge of 0. Methods can differ by half an eV or more on such a carrier, even on one structure.", "The following capture's numbers are only for information, and aren't settled, since a carrier has a wide orbital, which so small a cell confines. At a charge of 0 the defect can capture an electron from the conduction-band bottom, which frees 1.41 eV. The atoms then move, by 7.1 amu^½ Å in mass-weighted distance, and give 0.22 eV to phonons, so the emission peaks at 1.19 eV. Of that relaxation, 0.04 eV is the correction for the cell's size, mostly for the ions' polarisation beyond it. The motion and its forces are only those within the cell. By the forces that set off that motion, the phonons' mean energy is 22 meV, and so the Huang–Rhys factor is 9.8. That makes the band 0.16 eV wide at half its height in the cold, and 0.26 eV at 300 K. The two states' parabolas cross 1.6 eV up, which is the classical barrier to capture without light. Any error in DD-RSH-CAM's gap passes into these energies.", "No starting structure put a second hole into the first one's distortion, so a state with two may lie lower than any here, which would deepen its level or add one.", "This Sr has no valence electron left to give once the defect's charge is −1, so at +1 the further holes are on the host's atoms."]}, "run_times": ["HSE06 single point, with a search for lower states, in our DFT code, 2 runs (48 atoms): 64 to 100 s each on 8 vCPUs (AMD EPYC).", "HSE06 relaxation, with a search for lower states, in our DFT code, 6 runs (48 atoms): 65 to 750 s each on 8 vCPUs (AMD EPYC, Intel Xeon).", "HSE06 band edges of the host in our DFT code (4 atoms): 5 s on 16 vCPUs (AMD EPYC).", "HSE06 relaxation of the host's own cell in our DFT code (4 atoms): 9 s on 8 vCPUs (AMD EPYC).", "HSE06 band edges of the host in our DFT code (4 atoms): 15 s on 8 vCPUs (Intel Xeon).", "DD-RSH-CAM single point, with a search for lower states, in our DFT code, 2 runs (48 atoms): 82 to 183 s each on 8 vCPUs (AMD EPYC).", "DD-RSH-CAM relaxation, with a search for lower states, in our DFT code, 6 runs (48 atoms): 120 to 320 s each on 8 vCPUs (AMD EPYC, Intel Xeon).", "DD-RSH-CAM band edges of the host in our DFT code (4 atoms): 6 s on 16 vCPUs (AMD EPYC).", "DD-RSH-CAM relaxation of the host's own cell in our DFT code (4 atoms): 11 s on 8 vCPUs (AMD EPYC).", "DD-RSH-CAM band edges of the host in our DFT code (4 atoms): 22 s on 8 vCPUs (Intel Xeon).", "HSE06 single point of a reference in our DFT code, 2 runs (1 to 4 atoms): 14 to 23 s each on 8 vCPUs (AMD EPYC, Intel Xeon).", "r²SCAN single point, with a search for lower states, in our DFT code, 3 runs (48 atoms): 27 to 54 s each on 8 vCPUs (AMD EPYC).", "r²SCAN single point of a reference in our DFT code, 2 runs (1 to 4 atoms): 2 to 4 s each on 8 vCPUs (AMD EPYC)."]}